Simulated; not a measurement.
{"formula": "Y(SeO3)F", "space_group": "P-1", "property": "relaxed structure and formation energy", "method": {"name": "r²SCAN", "program": "dft", "known_error": "On oxides and halides in our tests, it missed measured formation enthalpies by 0.07 eV per atom and volumes by 1% on average. Its competing phases and elements may have used any of our builds. Put on one zero, their energies agreed within 0.13 meV per atom in nine of ten, but about one magnetic run in fifty ended in another state."}, "notes": ["The hull is built from a list of measured and predicted phases of these elements, in the same method. Most of those were relaxed by a learned potential and then loosely by DFT, which in a few left the potential's cell as it was.", "In our tests the cohesive energies of 22 transition metals missed by 0.4 eV per atom on average, and a compound carries its elements' errors in proportion.", "A label such as O1 counts that element's sites, in the structure's order.", "The formation energy is relative to hcp Y (ferromagnetic in r²SCAN, unlike the real metal; the moments lower that metal by about 40 meV per Y atom), trigonal Se, O₂ molecules and F₂ molecules.", "The gap in r²SCAN is typically 20 to 30% too narrow, by our tests."], "values": {"formation_energy_eV_per_atom": -2.577, "energy_above_hull_meV_per_atom": 10, "cohesive_energy_eV_per_atom": 5.25, "band_gap_eV": 4.67, "gap_is_direct": false, "least_direct_gap_eV": 4.74, "density_g_per_cm3": 3.98, "volume_Å3_per_atom": 16.34, "magnetic_order": "none", "dimensions_of_bonding": 3, "is_polar": false, "nearest_neighbours_Å": {"Se–O": 1.67, "Y–F": 2.19}, "neighbours": {"Y": "2 F at 2.19 and 2.20 Å and 5 O at 2.27 to 2.42 Å", "Se": "3 O (1 at 1.67 and 2 at 1.72 Å) [SeO₃ trigonal pyramid]", "O1": "1 Se at 1.72 Å and 2 Y at 2.31 and 2.38 Å", "O2": "1 Se at 1.67 Å and 1 Y at 2.27 Å", "O3": "1 Se at 1.72 Å and 2 Y at 2.28 and 2.42 Å", "F": "2 Y at 2.19 and 2.20 Å (170° apart)"}, "shortest_distances_of_other_pairs_Å": {"Y–Y": 3.9}, "lowest_mixture_of_other_formulas": [{"formula": "Y3(SeO3)4F", "space_group": "P6_3", "share_of_atoms": 0.833, "formation_energy_eV_per_atom": -2.207, "structure_is_by_analogy": true}, {"formula": "YF3", "space_group": "Pnma", "share_of_atoms": 0.167, "formation_energy_eV_per_atom": -4.486, "structure_is_from": "the Materials Project"}], "energy_above_that_mixture_meV_per_atom": 10}, "structure": {"cell": {"a": 4.366, "b": 6.53, "c": 6.958, "alpha": 92.4, "beta": 95.03, "gamma": 96.49}, "sites": [["Y", "2i", 0.0414, 0.1359, 0.2573], ["Se", "2i", 0.18, 0.3554, 0.7783], ["O", "2i", -0.0075, 0.817, 0.0713], ["O", "2i", 0.0889, 0.4867, 0.2695], ["O", "2i", 0.1167, 0.177, 0.5857], ["F", "2i", 0.4583, 0.8422, 0.7589]], "relaxed_in": "r²SCAN", "before_relaxation": {"source": "a calculated one from the Open Quantum Materials Database", "space_group": "P-1", "cell": {"a": 4.266, "b": 6.396, "c": 6.826, "alpha": 93.43, "beta": 95.66, "gamma": 97.89}, "sites": [["Y", "2i", 0.0528, 0.133, 0.2616], ["Se", "2i", 0.1834, 0.3711, 0.785], ["O", "2i", 0.0064, 0.8105, 0.0685], ["O", "2i", 0.119, 0.4955, 0.2877], ["O", "2i", 0.1668, 0.1768, 0.5924], ["F", "2i", 0.4444, 0.8246, 0.7665]]}}, "notes_on_the_results": {"notes": ["DFT reaches this structure both by itself and after a learned potential has taken the relaxation's first steps. No distortion of lower symmetry was looked for, except any that an order of spins or orbitals brings, so the crystal may be unstable against one.", "Through its 5 O and 2 F, Y shares edges with 2 Y and 1 Se, and corners with 2 Y and 3 Se. Through its 3 O, Se shares an edge with 1 Y, and corners with 3 Y.", "Another structure of this formula, one from the Materials Project in space group P2_1/c, lies 7 meV per atom below the crystal. That structure has a formation energy of −2.584 eV per atom and 13.5 Å³ per atom, and is listed with 24 atoms in its primitive cell. On its own mesh of k-points, that structure's gap is 4.8 eV in r²SCAN. The Materials Project or the COD lists a sample in that space group.", "The relaxed crystal is itself among the listed phases, one built by analogy with a form of LuSeO₃F.", "No moments survive from a start with parallel spins.", "The band gap is indirect, from a point near k = (−0.5, 0.1, 0.35) to the zone-boundary point k = (0.5, −0.5, 0). The least direct gap lies at a point near k = (−0.49, 0.27, 0.17). Here k is in the reciprocal axes of the conventional cell."]}, "run_times": {"relaxation_and_ground_state": ["The learned potential PET-MAD, first guess at the structure, which DFT may not use (12 atoms): 15 s on 4 vCPUs (Intel Xeon).", "r²SCAN single point, 2 runs (12 atoms, spin-polarised): 17 s (60 k-points) and 18 s (54 k-points) on 4 vCPUs (AMD EPYC).", "r²SCAN single point (12 atoms, 216 k-points): 9 s on 16 vCPUs (AMD EPYC).", "r²SCAN relaxation, 2 runs (12 atoms, 6 steps): 10 s (36 k-points) and 11 s (54 k-points) on 16 vCPUs (AMD EPYC).", "r²SCAN single point with band energies (12 atoms, 54 k-points, bands at 188 k-points): 6 s on 16 vCPUs (Intel Xeon).", "r²SCAN single point with band energies, 2 runs (12 atoms, 54 k-points): 15 s (bands at 30 k-points) and 19 s (bands at 52 k-points) on 4 vCPUs (AMD EPYC).", "Together these used 15 vCPU-minutes."]}}